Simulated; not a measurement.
{"formula": "Ta2Co3Rh3", "space_group": "Pmmm", "property": "orbital make-up of the electronic states", "method": {"name": "r²SCAN, with Löwdin's projections of the states", "program": "our DFT code", "known_error": "In our tests on 61 crystals, our DFT code and VASP agreed within 0.05 eV on a centre and 1 point on a share nine times in ten, but another choice of orbitals often changes a share by 10 to 60% of itself, and typically moves a centre by 0.1 eV, or by 0.3 for an early metal's d and 0.7 for a metal's p."}, "notes": ["Our DFT code projects the states on free atoms' orbitals, made orthogonal by Löwdin's method, and our own script averages over energy, so counts and shares are approximate.", "A shell's centre is the mean energy of the middle 80% of its filled states, over all its element's atoms, and its marks are the means around their 10% and 90% points. Its count includes its share of the bonds, so a formally empty shell has one too.", "Energies are from the Fermi level, and states are counted down to −12 eV, or −17 for Ta 5d. A shell may have gaps between its marks, so its centre is a mean and needn't be a level. Weight in a distant band can pull a mark far out, and the centre too.", "Densities of states are of both spins, and are converged to about 5%, except beside narrow peaks and in dips. Those at the Fermi level are averaged over about 0.1 eV, so beside a steep edge they take in its tail.", "The rest of the states lies in shells that aren't named, such as most elements' outer s, or in no orbital, as between the atoms. Most metals' empty p shells aren't projected on, so their neighbours' counts and shares take in part of that weight.", "These states are calculated without spin–orbit coupling, which would split Ta 5d.", "The remaining notes are on the crystal's structure and ground state.", "r²SCAN puts the magnetic metals Cr, Fe and Co too low in energy beside many of their compounds, so one that has been made can seem unstable, most of all where that element is among its competing phases.", "r²SCAN can give a metal moments that are too large, or that the real one lacks, and can choose the wrong order."], "structure": {"cell": {"a": 3.708, "b": 3.769, "c": 7.68}, "sites": [["Ta", "2q", 0, 0, 0.2434], ["Co", "1b", 0.5, 0, 0], ["Co", "1e", 0, 0.5, 0], ["Co", "1g", 0, 0.5, 0.5], ["Rh", "1d", 0.5, 0, 0.5], ["Rh", "2t", 0.5, 0.5, 0.2421]], "relaxed_in": "r²SCAN", "starting_structure": "a calculated one from the Alexandria database"}, "values": {"filled_shells": {"Ta 5d": {"electrons_per_atom": 3.9, "centre_eV": -3.34, "lower_mark_eV": -5.4, "upper_mark_eV": -1.0}, "Co 3d": {"electrons_per_atom": 7.8, "centre_eV": -2.14, "lower_mark_eV": -4.3, "upper_mark_eV": -0.6}, "Rh 4d": {"electrons_per_atom": 8.3, "centre_eV": -3.14, "lower_mark_eV": -5.2, "upper_mark_eV": -0.9}}, "states_at_the_fermi_level_per_eV_per_atom": 0.54, "mean_states_per_eV_per_atom_in_ranges_from_the_fermi_level": {"−1.5 to 0 eV": 1.28, "−0.3 to 0 eV": 0.75, "0 to 0.3 eV": 0.42, "0 to 1.5 eV": 0.58}, "shares_at_the_fermi_level_percent": {"Co 3d": 60, "Rh 4d": 20, "Ta 5d": 9, "the rest": 11}, "states_at_the_fermi_level_per_eV_per_atom_of_its_element": {"Ta 5d": 0.2, "Co 3d": 0.86, "Rh 4d": 0.29}}, "ground_state": {"method": "r²SCAN", "program": "our DFT code", "energy_above_hull_meV_per_atom": 20, "magnetic_order": "ferromagnetic"}, "notes_on_the_results": {"notes": ["Within 1.5 eV of the Fermi level the density of states, per eV and atom and averaged over about 0.1 eV, is highest (1.68) at −1.40 eV. Within 1.5 eV of the Fermi level it is lowest (0.28) at +0.45 eV."]}, "run_times": {"this_property": ["Our DFT code, r²SCAN single point with density of states (8 atoms, 500 k-points, 2,754-point k-mesh for the density of states, spin-polarised): 66 s on 16 vCPUs (AMD EPYC)."]}}